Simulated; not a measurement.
{"formula": "Ni2B", "space_group": "I4/mcm", "property": "relaxed structure and ground state", "method": {"name": "PBEsol", "program": "dft", "in_general": "The crystal is relaxed with density functional theory in a plane-wave PAW code, using PBEsol, a GGA functional, with spin. DFT starts from a learned potential's guess (PET-MAD or PET-OMat) where that lies near the starting structure, and from the starting structure too where the guess goes far. A few collinear magnetic orders are tried wherever a moment survives, and the relaxation keeps the starting symmetry unless such an order lowers it. All this is at 0 K, for perfectly ordered crystals, without zero-point energy, spin–orbit coupling, a Hubbard U or long-range dispersion forces."}, "structure": {"cell": {"a": 4.918, "c": 4.211}, "sites": [["Ni", "8h", 0.1689, 0.6689, 0], ["B", "4a", 0, 0, 0.25]], "relaxed_in": "PBEsol", "starting_structure": "a measured one from the Crystallography Open Database", "before_relaxation": {"space_group": "I4/mcm", "cell": {"a": 4.991, "c": 4.247}, "sites": [["Ni", "8h", 0.1677, 0.6677, 0], ["B", "4a", 0, 0, 0.25]]}}, "values": {"volume_Å3_per_atom": 8.49, "density_g_per_cm3": 8.36, "formation_energy_eV_per_atom": -0.353, "band_gap_eV": 0.0, "magnetic_order": "none"}, "measured": ["Measured at an unlisted temperature: a = 4.991 Å and c = 4.247 Å (Havinga et al., Journal of the Less Common Metals, 1972; COD 1511265). The relaxed volume is 3.7% smaller. In the measured cell, the relaxed fractional coordinates put every atom within 0.01 Å of its measured place."], "notes_on_the_results": {"notes": ["Relaxed Ni₂B: space group I4/mcm, 6 atoms in the primitive cell, 8.49 Å³ per atom, 8.36 g/cm³", "Neighbours: Ni has 4 B at 2.11 Å and 11 Ni at 2.35 to 2.68 Å. B has 2 B at 2.11 Å and 8 Ni at 2.11 Å.", "Formation energy: −0.353 eV per atom, from ferromagnetic fcc Ni (space group Fm-3m) and α-rhombohedral B (space group R-3m).", "Magnetism: no moments. No lower state came from starting with parallel or opposed spins.", "Band gap (PBEsol): none, so it is a metal. The density of states at the Fermi level, averaged over about 0.1 eV, is 0.60 per eV per atom."]}, "run_times": {"this_calculation": ["PBEsol single point, 12 runs: from 5 s (6 atoms, 9×9×9 k-mesh, light settings) to 15 s (6 atoms, 9×9×9 k-mesh, spin-polarised, light settings) on 4 vCPUs (AMD EPYC), summing to 92 s.", "PBEsol relaxation (6 atoms, 9×9×9 k-mesh, 12 steps): 11 s on 4 vCPUs (AMD EPYC).", "PBEsol single point with band energies (6 atoms, 864 k-points, bands at 349 k-points): 14 s on 4 vCPUs (AMD EPYC).", "Together these used 7.8 vCPU-minutes."]}}